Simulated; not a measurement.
{"fragment": "SiH3SiH2", "formula": "Si2H5", "face": "C54-TiSi₂(111)", "about": "Part of a network of reactions for the thermal atomic layer deposition of TiSi2 on itself. The slab was cut from the crystal at rev-vdW-DF2's lattice (a = 4.805, b = 8.267, c = 8.541 Å), and is 6.9 Å thick, with its lowest 42% of atoms held and Si outermost. In rev-vdW-DF2 it had the lowest surface energy of 26 endings of 9 low-index faces that aren't polar, each in its smallest cell, at chemical potentials midway between those of the film's equilibria with its two neighbouring solids. In rev-vdW-DF2's tests of this slab with Cl, CO and an adatom, a finer k-mesh than the energies' moved an energy of adsorption by up to 0.01 eV (1.1%), a wider cell (where the site was the same) by 0.006 eV (0.5%), and more held layers by 0.04 eV (3.5%), where the percentages are of those energies' mean size. The film is taken to be this form of the crystal, though it may grow in another, or be amorphous.", "method": "Plane-wave PAW DFT. rev-vdW-DF2 made the structures and vibrations, from starts that learned potentials proposed, and r²SCAN+rVV10, optB88-vdW and RPBE are single points on those structures. optB88-vdW is close kin to rev-vdW-DF2, so their agreement shows little, and RPBE has no dispersion, so it binds large fragments too weakly. A star marks what is adsorbed. Each fragment is alone in its cell on a clean face, where a film that grows is crowded and rough. Energies are electronic, with no zero-point energy unless they say so. The slab is Ti24Si48, with its lowest 30 atoms held, in a cell of 1.36 nm² by 25 Å, with a dipole correction. Its k-mesh is 2×2 shifted for structures and 3×3 for energies, which are extrapolated from a Gaussian smearing of 0.2 eV. Each energy had a search for lower electronic states. rev-vdW-DF2's also tested for a magnet, and the other methods have spin only where it found one. Free molecules and solids were relaxed in rev-vdW-DF2 too, in cells and meshes of their own, and each method has one cutoff for them and the slab. Atoms count as bonded within 1.22 times the sum of their covalent radii plus 0.1 Å, and hollows of different stacking aren't told apart. Wavenumbers are with the slab held still, so by the reduced mass the stretch of a bond to one of its atoms is too low, by up to about half where that atom is much the lighter.", "search": "The learned potential PET-MAD relaxed 40 starts, which were made by docking it at random sites. It then tried 16 changes to the lowest. Another learned potential relaxed 96 more starts. DFT relaxed 5 of the proposed structures.", "known_errors": ["Against 9 binding energies of H, O and small molecules on Ru, Rh and Ir, derived from measurements, the mean absolute error was 0.33 eV (29% of the mean size) in rev-vdW-DF2, 0.49 (43%) in r²SCAN+rVV10, 0.33 (29%) in optB88-vdW and 0.29 (25%) in RPBE. In rev-vdW-DF2, all of them were too strong. RPBE's error is mostly that of NH₃ and two alkanes, which it binds too weakly or not at all. In rev-vdW-DF2, 7 differences between them of over 0.2 eV (0.61 on average) were 25% off, and 100% had the right sign. So rev-vdW-DF2 missed our pass mark (0.2 eV and 25%, with differences under 50% off and 85% right in sign). Trends between faces are barely tested. No measured case had a halogen, a precursor or a large ligand, or was on Mo or a compound.", "A random 75 early fragments were searched again, about three times as hard and from another seed. In rev-vdW-DF2 that found a state over 0.1 eV lower (3% of a mean formation energy) in 6 of them, by at most 0.8 eV. The larger ones among them had had about 50 to 65 starts on PET-MAD, where later ones have 112."], "first_starts_that_became_something_else_on_PET-MAD": {"SiH2SiH2* + H*": 2, "SiH3* + SiH2*": 1}, "formation_energy_eV": {"reaction": "2 SiH4(g) → SiH3SiH2* + 1.5 H2(g)", "rev-vdW-DF2": -0.53, "r²SCAN+rVV10": -0.53, "optB88-vdW": -0.48, "RPBE": 0.12, "range": "0.65 eV, 157% of their mean size (0.05 eV without RPBE)", "signs": "differ, but only by RPBE's"}, "in_rev-vdW-DF2": {"bonded": "Si to 1 Si and 1 Ti; H to 1 Ti", "bonds_to_the_slab_Å": {"Si1–Si(s)": [2.31], "Si1–Ti(s)": [2.87], "H3–Ti(s)": [1.97]}, "own_bonds_Å": {"Si1–H2": 1.5, "Si1–H3": 1.58, "Si1–Si4": 2.35, "Si4–H5": 1.49, "Si4–H6": 1.49, "Si4–H7": 1.5}, "bader_charge_e": -0.09, "bader_charges_e": {"Si1": 1.07, "H2": -0.62, "H3": -0.65, "Si4": 2.04, "H5": -0.65, "H6": -0.64, "H7": -0.64}, "work_function_eV": {"clean": 4.68, "with_it": 4.48}, "d_band_centre_of_the_bonded_atoms_when_clean_eV": 1.13, "largest_move_of_a_slab_atom_Å": 0.34, "wavenumbers_cm-1": "50 56 100 112 163 272 389 429 478 496 601 697 834 902 906 1097 1628 2113 2138 2152 2160", "poses_and_their_eV_above_it_on_the_structures_mesh": [["Si to 1 Si and 1 Ti; H to 1 Ti", 0.0], ["Si to 1 Si and 1 Ti; H to 1 Ti", 0.02], ["Si to 1 Si; Si to 1 Ti; H to 1 Ti", 0.19]], "structure_Å": "Si1 0.00 0.00 1.79; H2 0.94 -0.82 2.62; H3 1.03 0.90 1.01; Si4 -1.40 1.43 3.02; H5 -2.77 1.39 2.43; H6 -1.45 0.99 4.44; H7 -0.88 2.83 2.95; Ti(s) 0.62 0.72 -0.92; Si(s) -0.97 -1.23 0.10"}, "run_times": ["a search for a fragment's poses with the learned potential PET-MAD (79 atoms): 205 s on 16 vCPUs (AMD EPYC).", "relaxations with a learned potential, and not DFT (79 atoms): 16 s on one shared H100.", "rev-vdW-DF2 relaxation of a slab, 6 runs (72 to 79 atoms): 25 to 168 s each on 16 vCPUs (AMD EPYC).", "rev-vdW-DF2 single point on a slab, with a search for lower electronic states, 3 runs (72 to 79 atoms): 14 to 272 s each on 16 vCPUs (AMD EPYC).", "r²SCAN+rVV10 single point on a slab, with a search for lower electronic states, 2 runs (72 to 79 atoms): 85 to 199 s each on 16 vCPUs (AMD EPYC).", "optB88-vdW single point on a slab, with a search for lower electronic states, 2 runs (72 to 79 atoms): 27 to 48 s each on 16 vCPUs (AMD EPYC).", "RPBE single point on a slab, with a search for lower electronic states, 2 runs (72 to 79 atoms): 19 to 39 s each on 16 vCPUs (AMD EPYC).", "rev-vdW-DF2 force constants of an adsorbate by finite differences in the DFT code, 2 runs (79 atoms): 248 to 343 s each on 16 vCPUs (AMD EPYC)."]}